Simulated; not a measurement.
{"material": "AlN with Ca on 8.33% of the cation sites and Zr on 8.33% of the cation sites, as a (0001) film at 0% biaxial strain", "series": ["AlN with 4 X on cation sites and 4 Zr on cation sites, in a cell of 48 formula units, as a film at 0% strain: the element X changes", "AlN with 4 Ca on cation sites and 4 X on cation sites, in a cell of 48 formula units, as a film at 0% strain: the element X changes", "AlN with n Ca on cation sites and n Zr on cation sites, in a cell of 48 formula units, as a film at 0% strain: the number n changes", "AlN with 4 Ca on cation sites and 4 Zr on cation sites, in a cell of 48 formula units, as a film: the strain changes"], "method": "Plane-wave PAW DFT in our DFT code, with static nuclei, in a neutral periodic cell of 48 formula units, Al40Ca4Zr4N48. Structures were searched with the learned potential PET-MAD, which also proposed the steps, and relaxed on r²SCAN+rVV10's forces at the k-point (¼, ¼, ¼). Values in r²SCAN, PBEsol and LDA are each relaxed again in that functional, on its own lattice, and HSE06's are single points on the r²SCAN+rVV10 structures. Energies, gaps and charges are taken on four k-points that include Γ, after a search for lower electronic states, which also tries spin in the main method, and in the others if the gap is narrow. A gap is between the last filled and the first empty level there, a defect's included. The smooth cutoff is centred at 570 eV, or 510 eV in HSE06. The film is a bulk cell with no surfaces, whose plane is held at this strain from the same composition's stress-free wurtzite phase (positive is tensile). Its height is free. The cations are in one fixed quasi-random arrangement. Coordinations are Hoppe's effective ones, with their weighted bond lengths. The layered structure is the wurtzite's own cell, relaxed with each column's mean buckling held at zero, so it needn't be a minimum. Two cells' levels are lined up by the mean electrostatic potential at their N atoms. There is no vibrational, surface or interface energy.", "known_errors": ["The checks against measurements give mean differences, for r²SCAN+rVV10 unless another method is named. Our marks were set beforehand. A value's is in brackets, and changes between compositions or stresses have to be within 50% of their size, with 80% going the right way.", "The lattice constant a, against AlScN and GaScN films: 0.8% off on 13 values (mark 1%); the changes are 31% off; 9 of 9 go the right way. This met our marks.", "The ratio c/a, against AlScN, AlBN, GaScN and ZnMgO films: 0.9% off on 20 values (mark 1.5%); the changes are 33% off; 12 of 12 go the right way. This met our marks.", "The HSE06 gap, against AlScN, AlBN, AlYN and ZnMgO films: 12% off on 13 values (mark 10%); the changes are 39% off; 7 of 8 go the right way. This missed our marks.", "The dopant's share past which rock salt is lower than wurtzite, against where it first appears in films: 33% off on 4 values (mark 25%). This missed our marks. It's 49% against 35 to 40% in AlScN, 37% against 58% in ZnMgO, and 19% against 30% in AlCrN.", "Other dopants weren't checked, nor the effects of vacancies or strain.", "VASP's r²SCAN+rVV10 differs by 1% on 7 energies (of 339 meV per formula unit on average).", "In undoped crystals, on 33 energies (of 350 meV per formula unit on average), the differences from the RPA are 3% for r²SCAN+rVV10, 5% for r²SCAN, 9% for PBEsol, 6% for LDA and 4% for HSE06.", "A doped cell's stress-free phases are searched twice, the second time harder. So a lower form may remain.", "Another quasi-random arrangement of the dopants changed 36 energies between phases by 5% on average, and 27 meV per formula unit at most."], "energy_over_the_wurtzite_phase_meV_per_formula_unit": {"layered hexagonal (held flat)": {"r²SCAN+rVV10": 362.5, "r²SCAN": 367.7, "PBEsol": 319.6, "LDA": 323.0, "HSE06": 357.5, "methods_agree_on_the_sign": "yes"}}, "lowest_of_these": {"r²SCAN+rVV10": "wurtzite", "r²SCAN": "wurtzite", "PBEsol": "wurtzite", "LDA": "wurtzite", "HSE06": "wurtzite"}, "changes": {"from": "AlN with Ca on 8.33% of the cation sites and Zr on 8.33% of the cation sites, stress-free", "the layered hexagonal (held flat) phase's energy over the wurtzite phase's, in meV per formula unit": {"r²SCAN+rVV10": 167.6, "r²SCAN": 163.0, "PBEsol": 167.1, "LDA": 174.5, "HSE06": 166.5, "methods_agree_on_the_sign": "yes"}, "the wurtzite phase's gap, in eV": {"r²SCAN+rVV10": 0.0, "r²SCAN": 0.01, "PBEsol": 0.0, "LDA": 0.0, "HSE06": 0.0, "methods_agree_on_the_sign": "too close to tell"}, "the wurtzite phase's last filled and first empty levels, in eV": {"HSE06": [0.0, 0.0]}}, "phases": {"wurtzite": {"search": "PET-MAD relaxed 17 starts, of which 17 kept this phase, and r²SCAN+rVV10 refined 1.", "r²SCAN+rVV10": {"a_A": 3.207, "c_A": 5.048, "c_over_a": 1.574, "mean_u": 0.3866, "least_and_most_buckling_of_a_column_A": [0.24, 0.68], "volume_per_cation_site_A3": 22.47, "by_element": {"Al": {"coordination": 3.9, "bond_A": 1.901, "bader_charge_e": 2.49}, "Ca": {"coordination": 4.0, "bond_A": 2.251, "bader_charge_e": 1.43}, "Zr": {"coordination": 4.1, "bond_A": 2.069, "bader_charge_e": 2.3}, "N": {"coordination": 3.7, "bond_A": 1.918, "bader_charge_e": -2.39}}, "mean_stress_in_the_plane_GPa": 0.0}, "r²SCAN": {"a_A": 3.211, "c_A": 5.057}, "PBEsol": {"a_A": 3.213, "c_A": 5.047}, "LDA": {"a_A": 3.189, "c_A": 5.003}, "gap_eV": {"r²SCAN+rVV10": 2.63, "r²SCAN": 2.65, "PBEsol": 2.26, "LDA": 2.24, "HSE06": 3.46}}, "layered hexagonal (held flat)": {"r²SCAN+rVV10": {"a_A": 3.207, "c_A": 4.56, "c_over_a": 1.422, "mean_u": 0.5, "least_and_most_buckling_of_a_column_A": [0.0, 0.0], "volume_per_cation_site_A3": 20.3, "by_element": {"Al": {"coordination": 3.4, "bond_A": 1.838, "bader_charge_e": 2.51}, "Ca": {"coordination": 4.5, "bond_A": 2.169, "bader_charge_e": 1.36}, "Zr": {"coordination": 4.3, "bond_A": 2.046, "bader_charge_e": 2.31}, "N": {"coordination": 3.3, "bond_A": 1.859, "bader_charge_e": -2.4}}, "mean_stress_in_the_plane_GPa": -26.8}, "r²SCAN": {"a_A": 3.211, "c_A": 4.58}, "PBEsol": {"a_A": 3.213, "c_A": 4.539}, "LDA": {"a_A": 3.189, "c_A": 4.489}, "gap_eV": {"r²SCAN+rVV10": 1.93, "r²SCAN": 1.96, "PBEsol": 1.51, "LDA": 1.46, "HSE06": 2.64}, "last_filled_and_first_empty_levels'_shifts_from_the_wurtzite_phase_eV": {"HSE06": [0.85, 0.04]}}}, "r²SCAN+rVV10_structure_of_the_wurtzite_phase": {"cell_A": [[9.62, 0.0, 0.0], [0.0, 11.108, 0.0], [0.0, 0.0, 10.096]], "fractional_positions": {"Al": "0.0009 0.9993 0.9987; 0.1637 0.2465 0.9961; 0.0006 0.1617 0.2491; 0.1603 0.4062 0.2495; 0.9965 0.9984 0.5018; 0.1586 0.2506 0.5007; 0.9969 0.1652 0.7489; 0.1606 0.4080 0.7504; 0.0076 0.5031 0.9938; 0.1577 0.7557 0.0021; 0.0016 0.6724 0.2553; 0.1586 0.9255 0.2506; 0.9945 0.5012 0.5094; 0.1549 0.7579 0.5036; 0.9979 0.6687 0.7495; 0.1590 0.9194 0.7544; 0.3295 0.9977 0.9965; 0.5004 0.2531 0.0043; 0.3304 0.1735 0.2449; 0.5050 0.4029 0.2484; 0.5039 0.2451 0.4958; 0.3315 0.1572 0.7528; 0.3289 0.4911 0.0149; 0.4980 0.7516 0.9982; 0.5052 0.9292 0.2566; 0.5090 0.7560 0.5081; 0.4974 0.9161 0.7517; 0.8321 0.2516 0.9904; 0.6683 0.1591 0.2557; 0.6724 0.9965 0.5048; 0.8342 0.2460 0.5048; 0.6653 0.1652 0.7433; 0.8382 0.4185 0.7541; 0.6645 0.5007 0.9963; 0.8437 0.7514 0.9939; 0.8378 0.9240 0.2564; 0.6769 0.5006 0.5111; 0.8379 0.7526 0.5082; 0.6759 0.6721 0.7512; 0.8411 0.9151 0.7491", "Ca": "0.3323 0.0098 0.4945; 0.5045 0.4018 0.7514; 0.3295 0.6674 0.7573; 0.6678 0.0039 0.9864", "Zr": "0.3263 0.6730 0.2311; 0.3296 0.4895 0.4819; 0.8410 0.4124 0.2444; 0.6715 0.6757 0.2476", "N": "0.9974 0.0039 0.1884; 0.1585 0.2480 0.1847; 0.9970 0.1644 0.4395; 0.1368 0.4104 0.4341; 0.9983 0.0050 0.6898; 0.1625 0.2441 0.6923; 0.9970 0.1662 0.9388; 0.1677 0.4134 0.9429; 0.0159 0.5106 0.1849; 0.1490 0.7634 0.1905; 0.9959 0.6622 0.4426; 0.1407 0.9095 0.4312; 0.0016 0.4993 0.6977; 0.1409 0.7635 0.6865; 0.0043 0.6641 0.9395; 0.1635 0.9174 0.9472; 0.3316 0.0041 0.1985; 0.5062 0.2417 0.1928; 0.3286 0.2076 0.4253; 0.5265 0.4116 0.4407; 0.3263 0.9939 0.7157; 0.4947 0.2145 0.6745; 0.3337 0.1687 0.9462; 0.4952 0.4211 0.9748; 0.3317 0.4815 0.2143; 0.5021 0.7693 0.1871; 0.3331 0.6800 0.4460; 0.5240 0.9077 0.4382; 0.3096 0.4822 0.6735; 0.5246 0.7581 0.6894; 0.3270 0.6604 0.9947; 0.4753 0.9024 0.9360; 0.6725 0.9997 0.2100; 0.8331 0.2372 0.1847; 0.6724 0.1642 0.4439; 0.8351 0.4145 0.4490; 0.6729 0.9979 0.7004; 0.8343 0.2532 0.6920; 0.6630 0.2000 0.9251; 0.8383 0.4215 0.9510; 0.6602 0.4971 0.1888; 0.8486 0.7591 0.1876; 0.6730 0.6641 0.4498; 0.8355 0.9141 0.4465; 0.6915 0.5122 0.6942; 0.8373 0.7510 0.6939; 0.6690 0.6686 0.9509; 0.8603 0.9045 0.9320"}}, "run_times": ["one phase's search with PET-MAD, and its r²SCAN+rVV10 relaxations in our DFT code, 2 runs (96 atoms): 150 to 359 s each on 4 vCPUs (AMD EPYC).", "one phase's r²SCAN+rVV10 relaxations in our DFT code as a clamped film, with starts and steps from PET-MAD (96 atoms): 96 s on 8 vCPUs (AMD EPYC).", "one route's r²SCAN+rVV10 relaxations and elastic bands in our DFT code, with starts and steps from PET-MAD (96 atoms): 670 s on 8 vCPUs (AMD EPYC 9755).", "r²SCAN+rVV10 single points in our DFT code, with a search for lower electronic states and Bader charges (96 atoms): 373 s on 8 vCPUs (AMD EPYC 9755).", "the phases, bands and saddle relaxed again in r²SCAN, in our DFT code, with steps from PET-MAD (96 atoms): 444 s on 8 vCPUs (AMD EPYC 9755).", "r²SCAN single points in our DFT code, with a search for lower electronic states (96 atoms): 157 s on 8 vCPUs (AMD EPYC 9755).", "the phases, bands and saddle relaxed again in PBEsol, in our DFT code, with steps from PET-MAD (96 atoms): 486 s on 8 vCPUs (AMD EPYC 9755).", "PBEsol single points in our DFT code, with a search for lower electronic states (96 atoms): 45 s on 8 vCPUs (AMD EPYC 9755).", "the phases, bands and saddle relaxed again in LDA, in our DFT code, with steps from PET-MAD (96 atoms): 580 s on 8 vCPUs (AMD EPYC 9755).", "LDA single points in our DFT code, with a search for lower electronic states (96 atoms): 42 s on 8 vCPUs (AMD EPYC 9755).", "HSE06 single points in our DFT code, with a search for lower electronic states (96 atoms): 24 s on one H100."]}